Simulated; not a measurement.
{"formula": "LaPd4Au", "space_group": "F-43m", "property": "optical response and colour of a metal", "method": {"name": "r²SCAN", "program": "dft", "known_error": "In our tests on 21 metals, its reflectance near 633 nm missed the measured one by 4 percentage points in the median, but by 19 to 28 in copper, TiN and AuAl₂, and in an earlier test by 38 in VN."}, "notes": ["The spectrum is that of independent particles, without local fields or spin–orbit coupling. The free electrons' damping isn't calculated, but taken as 0.1 eV. The transitions between bands are smeared by 0.1 eV, and their lifetimes, which would smooth peaks and dips, are left out.", "A reflectance is a flat surface's at normal incidence, and the colour is that of its mirror reflection in daylight. They and ε are means over polarisations. The film is free-standing and has that mean ε, and the sunlight is AM1.5G. The sphere is far smaller than the wavelength, and a value for a range is a mean over photon energy. The dip is the lowest clear local minimum from 390 to 750 nm, and its place is only rough.", "r²SCAN misplaces the f levels of La, so the transitions from or to them are unreliable.", "The lowest plasmon is taken as the first energy at which ε₁ rises through zero with an ε₂ under 2, or under 5 if that zero is sharp. The strongest peak of energy loss can lie far higher. Over 8 eV ε₁ often grazes zero, so the plasmon can be many eV wide, and another zero could have counted. Its energy hasn't been tested against measurement."], "values": {"unscreened_plasma_energy_of_free_electrons_eV": 4.38, "lowest_plasmon_eV": 9.95, "interband_onset_eV": null, "reflectance_percent": {"450 nm": 54, "550 nm": 55, "633 nm": 51, "650 nm": 51}, "permittivity_at_633_nm": {"ε1": 3.6, "ε2": 20}, "dip_in_reflectance": {"wavelength_nm": 680, "reflectance_percent": 51}, "interband_ε2": {"0.5 eV": 51, "0.75 eV": 27, "1 eV": 18, "1.25 eV": 26, "1.5 eV": 23, "2 eV": 20, "3 eV": 14, "5 eV": 9.2}, "colour_CIELAB": {"L*": 78, "a*": -3, "b*": -1, "C*": 3}, "sunlight_absorbed_by_an_opaque_piece_percent": 43, "daylight_through_a_10_nm_film_percent": 21, "absorption_of_a_small_sphere_in_water_um2_per_um3": {"400 to 700 nm": 14, "700 to 1350 nm": 6.0}, "mean_interband_ε2_from_800_to_2500_nm": 27}, "structure": {"cell": {"a": 7.601}, "sites": [["La", "4a", 0, 0, 0], ["Pd", "16e", 0.6244, 0.6244, 0.6244], ["Au", "4c", 0.25, 0.25, 0.25]], "relaxed_in": "r²SCAN", "starting_structure": "a calculated one from the Open Quantum Materials Database"}, "ground_state": {"method": "r²SCAN", "program": "dft", "energy_above_hull_meV_per_atom": 28, "magnetic_order": "none"}, "notes_on_the_results": {"notes": ["The mean ε₁ first rises through zero at 1.00 eV, but with an ε₂ of 20 that is too damped to count as a plasmon. The lowest zero that is sharp, or has little loss, is the plasmon at 9.95 eV.", "Up to 8 eV, the mean ε₂ of the transitions between bands has local peaks of 60 at 0.4 eV, 25 at 1.3 eV and 10 at 4.8 eV. It is already over 1 at 0.3 eV, the lowest energy that is looked at, so no onset is given. A clear window, in which it stays under 1 just above the plasmon, is looked for only where the plasmon lies under 5 eV.", "Between 0.5 and 5 eV, a small sphere of it in water absorbs with its most prominent peak at 3.88 eV, where its cross-section for each volume is 50 μm² per μm³ and ε is −0.50 + 7.0i. The sphere's plasmon needs ε₁ near −3.5 and a small ε₂.", "The remaining notes are on the crystal's structure and ground state.", "The crystal lies 28 meV per atom above another structure of this formula, one built by analogy with a form of LaNi₄Pt, in space group Cmmm."]}, "run_times": {"this_property": ["r²SCAN single point with independent-particle optics (6 atoms, 8×8×8 k-mesh, 117 bands, k·p interpolation between the k-points): 82 s on 4 vCPUs (Intel Xeon)."]}}